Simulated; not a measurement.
{"formula": "Sr3Cu2Sc2O5S2", "space_group": "I4/mmm", "property": "relaxed structure and ground state", "method": {"name": "vdW-DF2", "program": "VASP 6.6.1", "in_general": "The crystal is relaxed with density functional theory in VASP, a plane-wave PAW code, using vdW-DF2, a nonlocal van der Waals functional, with spin. DFT starts from a learned potential's guess (PET-MAD or PET-OMat) where that lies near the starting structure, and from the starting structure too where the guess goes far. A few collinear magnetic orders are tried wherever a moment survives, and the relaxation keeps the starting symmetry unless such an order lowers it. All this is at 0 K, for perfectly ordered crystals, without zero-point energy, spin–orbit coupling or a Hubbard U. VASP gives the energies, forces and stresses, and our own optimiser moves the atoms and the cell, with the stress corrected for the finite cutoff."}, "values": {"volume_Å3_per_atom": 16.6, "density_g_per_cm3": 4.46, "formation_energy_eV_per_atom": -2.68, "band_gap_eV": 1.44, "least_direct_gap_eV": 1.44, "magnetic_order": "none"}, "structure": {"cell": {"a": 4.158, "c": 26.891}, "sites": [["Sr", "2a", 0, 0, 0], ["Sr", "4e", 0, 0, 0.1426], ["Cu", "4d", 0, 0.5, 0.25], ["Sc", "4e", 0, 0, 0.4252], ["O", "2b", 0, 0, 0.5], ["O", "8g", 0, 0.5, 0.085], ["S", "4e", 0, 0, 0.3039]], "relaxed_in": "vdW-DF2", "starting_structure": "a measured one from the Crystallography Open Database", "before_relaxation": {"space_group": "I4/mmm", "cell": {"a": 4.076, "c": 25.985}, "sites": [["Sr", "2a", 0, 0, 0], ["Sr", "4e", 0, 0, 0.1431], ["Cu", "4d", 0, 0.5, 0.25], ["Sc", "4e", 0, 0, 0.427], ["O", "2b", 0, 0, 0.5], ["O", "8g", 0, 0.5, 0.087], ["S", "4e", 0, 0, 0.305]]}}, "measured": ["Measured at an unlisted temperature: a = 4.076 Å and c = 25.985 Å (Otzschi et al., Journal of Low Temperature Physics 117, 729, 1999; COD 1521707). The relaxed volume is 7.7% larger. In the measured cell, the relaxed fractional coordinates put every atom within 0.06 Å of its measured place."], "notes_on_the_results": {"notes": ["Relaxed Sr₃Cu₂Sc₂O₅S₂: space group I4/mmm, 14 atoms in the primitive cell, 16.60 Å³ per atom, 4.46 g/cm³", "Neighbours: Sr1 has 12 O (4 at 2.94 and 8 at 3.09 Å) [SrO₁₂ cuboctahedron]. Sr2 has 4 O at 2.59 Å and 4 S at 3.27 Å. Cu has 4 S at 2.53 Å and 4 Cu at 2.94 Å [CuS₄ tetrahedron]. Sc has 5 O (1 at 2.01 and 4 at 2.10 Å) and 1 S at 3.26 Å [ScO₅ square pyramid]. O1 has 2 Sc at 2.01 Å (180° apart) and 4 Sr at 2.94 Å. O2 has 2 Sc at 2.10 Å (165° apart) and 4 Sr (2 at 2.59 and 2 at 3.09 Å). S has 4 Cu at 2.53 Å, 1 Sc at 3.26 Å and 4 Sr at 3.27 Å. The shortest Sr–Sc distance is 3.46 Å, Sr–Cu 3.56 Å and Sr–Sr 3.83 Å.", "Formation energy: −2.680 eV per atom, from fcc Sr (space group Fm-3m), fcc Cu (space group Fm-3m), hcp Sc (space group P6_3/mmc), O₂ molecules and orthorhombic S₈ (space group Fddd).", "Magnetism: no moments survive from a start with parallel spins.", "Band gap (vdW-DF2): 1.44 eV, direct, at Γ."]}, "run_times": {"this_calculation": ["VASP, vdW-DF2 single point, 2 runs (14 atoms): 55 s (25 k-points, spin-polarised, light settings) and 1.7 min (100 k-points) on 16 vCPUs.", "The learned potential PET-OMat, finite-difference Hessian to precondition DFT's relaxation (14 atoms): 8 s on 4 vCPUs (Intel Xeon).", "VASP, vdW-DF2 relaxation (14 atoms, 25 k-points, 4 steps): 3.1 min on 16 vCPUs (Intel Xeon).", "VASP, vdW-DF2 single point with band energies (14 atoms, 49 k-points, bands at 47 k-points): 2.5 min on 16 vCPUs (Intel Xeon).", "Together these used 2.2 vCPU-hours."]}}